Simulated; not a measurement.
{"formula": "Li4MnSiO6", "space_group": "C2", "property": "Bader charges", "method": {"name": "r²SCAN+U (U = 1.7 eV on Mn), with Bader's analysis of the density", "program": "our DFT code", "known_error": "In our tests on over 100 crystals, our DFT code's and VASP's mean charges of an element differed by 0.01 e in the median, and by about 0.3 e at most, in perchlorates, where our DFT code's match a calculation with all the electrons."}, "notes": ["A Bader charge is not an oxidation state: in a salt it's usually smaller, and in an alloy it also counts how the atoms share the space.", "Our own script averages the atoms' charges, and gives any maximum of the density on a bond between two like atoms of a non-metal or metalloid to those atoms.", "The remaining notes are on the crystal's structure and ground state.", "In our tests on oxides, the gap in r²SCAN with a U missed measured ones by 0.5 eV on average, and was about as often too wide as too narrow.", "r²SCAN+U can choose the wrong magnetic order, or give one to a crystal that really has none."], "caution": "The crystal's structure or ground state is in some doubt; see the notes after the results.", "values": {"mean_charges_e": {"Li": 0.9, "Mn": 1.98, "Si": 3.31, "O": -1.48}, "mean_basin_volumes_Å3": {"Li": 2.8, "Mn": 6.5, "Si": 2.5, "O": 12.4}}, "structure": {"cell": {"a": 4.833, "b": 8.36, "c": 4.962, "beta": 109.33}, "sites": [["Li", "2a", 0, 0, 0], ["Li", "2a", 0, 0.3208, 0], ["Li", "2a", 0, 0.6613, 0], ["Li", "2b", 0, 0.1603, 0.5], ["Mn", "2b", 0, 0.4931, 0.5], ["Si", "2b", 0, 0.8276, 0.5], ["O", "4c", 0.2109, 0.6684, 0.7199], ["O", "4c", 0.233, 0.8377, 0.2844], ["O", "4c", 0.2432, 0.9749, 0.7183]], "relaxed_in": "r²SCAN+U (U = 1.7 eV on Mn)", "starting_structure": "a calculated one from the Open Quantum Materials Database"}, "ground_state": {"method": "r²SCAN+U", "program": "our DFT code", "energy_above_hull_meV_per_atom": 35, "magnetic_order": "antiferromagnetic", "kind_of_order_is_decided_in_this_method": false}, "notes_on_the_results": {"notes": ["The remaining notes are on the crystal's structure and ground state.", "The magnetic order is undecided, since the lowest states are too close to rank with confidence.", "The gap depends on the order: in r²SCAN+U and on the same k-points, another state, with a net moment of 3.0 μB per formula unit, has a gap that is 0.23 eV narrower."]}, "run_times": {"this_property": ["Our DFT code, r²SCAN+U single point with Bader charges (24 atoms, 256 k-points, spin-polarised): 69 s on 16 vCPUs (Intel Xeon)."]}}